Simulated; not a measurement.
{"formula": "TiVSe4", "space_group": "P2/m", "property": "magnetocrystalline anisotropy and orbital moments", "method": {"name": "r²SCAN with spin–orbit coupling, in the projected form, by second variation, summed by tetrahedra", "program": "dft", "known_error": "On 20 ferromagnetic metals in our tests, given their measured structures and orders, it had the measured easy direction for 16 and the anisotropy constant within a factor of two for 10, but another order can reverse its sign. r²SCAN has no unique form for spins that can tilt. On 60 random magnets with small cells, in the DFT code but with smearing, older PAW data and coarser k-meshes, the spin–orbit part in its multicollinear form, which we trust less, differed from the projected form's by a median of 21%, and had the other sign for 6. In the projected form, second variation came within 10% of self-consistent runs for 56 of the 58 of those that had both."}, "notes": ["The anisotropy is for 0 K, and includes the dipolar energy. We haven't tested the orbital moments against measurements.", "An element's sites are numbered as they come in the structure.", "The remaining notes are on the crystal's structure and ground state.", "Without a U, r²SCAN+rVV10 can turn an insulating sulfide or selenide with moments into a metal, as r²SCAN did GaV₄S₈ in our tests, though most such metals had no gap in HSE06 either.", "r²SCAN+rVV10 can give a metal moments that are too large, or that the real one lacks, and can choose the wrong order."], "structure": {"cell": {"a": 6.026, "b": 3.465, "c": 6.085, "beta": 90.24}, "sites": [["Ti", "1a", 0, 0, 0], ["V", "1e", 0.5, 0.5, 0], ["Se", "2m", 0.337, 0, 0.7498], ["Se", "2n", 0.1683, 0.5, 0.254]], "relaxed_in": "r²SCAN+rVV10", "starting_structure": "a calculated one from the Materials Project"}, "values": {"anisotropy_constant_MJ_per_m3": 0.24, "anisotropy_energy_meV_per_magnetic_atom": 0.19, "easy_axis": "[−0.55 0 1]", "hard_axis": "b", "direction_is_clear_of_the_k_point_error": true, "spin_magnetisation_T": 0.11, "orbital_moments_μB": {"spins along [−0.55 0 1]": {"Ti": -0.002, "V": -0.031, "Se1": 0.003, "Se2": 0.003}, "spins along [1 0 0.54]": {"Ti": 0.002, "V": -0.021, "Se1": 0.006, "Se2": 0.002}}}, "ground_state": {"method": "r²SCAN+rVV10", "program": "dft", "energy_above_hull_meV_per_atom": 11, "magnetic_order": "ferromagnetic"}, "notes_on_the_results": {"notes": ["Spin–orbit coupling is added to the collinear state by second variation. In r²SCAN the spin moments within atomic spheres are Ti 0.10, V 1.32, Se1 −0.11, Se2 −0.06 μB.", "The easiest direction is [−0.55 0 1]. Spins along [1 0 0.54] cost 0.190 meV per magnetic atom more, and along b, the hardest, 0.238. The barrier between the first two is K = 0.240 MJ/m³, to within about 0.059 from the k-points and how they are summed.", "In meV per magnetic atom, the energy along [1 0 0.54] less that along [−0.55 0 1] is made of +0.115 from spin–orbit coupling in second variation with smearing, +0.076 from removing the smearing and −0.001 from the dipolar fields between the atoms (without a sample's shape). Half the change in each element's spin–orbit energy is Ti +0.003, V +0.058, Se +0.021. That splits what two elements cause together equally between them, and would add up to the first part if second order were exact. The shares leave out what removing the smearing adds, so they are at best a rough guide to which element causes the anisotropy.", "Orbital moments are means over a site's atoms, projected on orthogonalised (Löwdin) atomic orbitals, in second variation, and positive where parallel to the atom's spin.", "The anisotropy field 2|K|/M would be 5.5 T and the hardness 4.99, but no field, magnetic hardness or energy product is given as a value where μ₀M is under 0.2 T.", "The dipolar part is summed over the spin density of the run without spin–orbit coupling. It leaves out each atom's field on itself, taking an atom to be all the points that lie nearest to it.", "In its projected form, r²SCAN sees the spin density only along the direction that is being tested, so a tilt of the spins away from that direction has no exchange field.", "The finest k-mesh has 8,748 points. The directions' energies are summed on it by tetrahedra, which have no smearing but converge more slowly with the k-mesh. The density, the spin and orbital moments and the elements' shares have a Gaussian smearing of 0.1 eV. The PAW data and the cutoff, of 495 eV, are the defaults of the DFT code."]}, "run_times": {"this_property": ["r²SCAN single point (6 atoms, 324 k-points, spin-polarised): 24 s on 4 vCPUs (Intel Xeon).", "NumPy and SciPy, dipolar sum over the spin density: 4 s on 4 vCPUs (Intel Xeon).", "r²SCAN single point with force-theorem magnetic anisotropy, continued from the converged state, 2 runs (6 atoms, 324 k-points, spin-polarised): 4.0 min (2,592-point k-mesh for the non-self-consistent bands) and 7.6 min (8,748-point k-mesh for the non-self-consistent bands) on 4 vCPUs (Intel Xeon).", "Together these used 48 vCPU-minutes."]}}